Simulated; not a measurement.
{"property": "binding energies and charge levels of a defect pair", "host": "silicon", "formula": "Si", "space_group": "Fd-3m", "defect": "Te on a site of Si next to Zn on a site of Si", "symbol": "Te_Si–Zn_Si", "method": "The defects' values and the gaps are calculated by DFT, and not measured. The main ones are the hybrid HSE06's, with r²SCAN's beside them where those were obtained. The program is the DFT code, a plane-wave PAW code, at 420 eV, with one mean-value k-point in each supercell. In every functional the cell is held at r²SCAN's lattice, and the host's sites and the distances between them are r²SCAN's. At each charge r²SCAN relaxed many starts in the small cell (sites, bonds made or broken, spins and random moves), and the best of those in the main cell. HSE06 then relaxed the best few at the charges that might be stable, with further starts where a carrier might settle on one atom. In the main cell the lowest states' energies add r²SCAN's change from that k-point to a 2×2×2 mesh. Charged cells have Kumagai and Oba's correction (Phys. Rev. B 89, 195205), by our own code, with the static permittivity. Band edges are the perfect crystal's in the same functional, a hybrid's from a coarse mesh plus r²SCAN's change to a fine one, and they aren't shifted to the measured gap. As a check of the size, r²SCAN's lowest structures were relaxed again in the large cell. There is no spin–orbit coupling, dispersion term or vibrational energy. Each run's spin is collinear and fixed. Open shells with no net spin were tried only on dangling bonds in a covalent crystal, or where some moments had turned over by themselves. Holes on separate anions were mostly tried only with parallel spins, so their net spin is undecided.", "known_error": "Against 60 measured levels of pairs, most of them in Si and none a deep one in an oxide, this method's HSE06 missed by 0.09 eV on average and by at most 0.42, so close levels or spins may be in the wrong order, and 14 of the 60 came out metastable or at or beyond a band's edge. Against 18 measured binding energies HSE06 missed by 0.21 eV on average and by at most 0.74, nearly always binding too strongly. Other functionals' values weren't checked against measurements. Levels in wide-gap oxides and nitrides are probably less sure, since they move with the share of exact exchange. The large cell moved about 95% of r²SCAN's levels and bindings by 0.09 eV or less, though it tends to move a layered host's further. Searching 61 defects again, with three times the random moves, found a lower state in HSE06 for 5 of them, by 0.2 to 0.5 eV, and at 7 of 183 stable charges.", "definitions": "The two parts are nearest neighbours of their kinds of site, and an interstitial lies beside its partner or on an atom beside it. A binding energy is the separate parts' energy less the pair's, so it's positive where they attract. At a fixed charge the parts share it in the cheapest way that their counted states allow, which may leave a hole (h⁺) or an electron (e⁻) to the crystal. At a given Fermi level each has its own stable charge, and electrons come and go at that level. A neutral defect is the lowest of its neutral state and its charged ones with their carriers given to the crystal, at the band's edge or self-trapped. Each charge has the lowest sites, shape and spin that were found for it, so a level may join states on unlike sites. Levels are thermodynamic. Stable charges, structures and unlabelled values are HSE06's. A level at or just beyond an edge is of a localised state, and may lie inside the real gap, above all where HSE06's is too narrow. Another functional's values are for the same charges, from its own valence band, and may lie outside its own gap. They're left out where no such state was obtained in it, or its lowest isn't counted. A state isn't counted if a carrier has over 30% of its weight spread on the far half of the atoms, so shallow, hydrogen-like levels are missing, and such a donor or acceptor shows as charged across the gap. Nor is one in which the host breaks down at an extreme charge, by joining its anions with more holes than the parts bring or by further atoms leaving their sites, though most that have a milder charge's shape do count, as do most pairs with v_O at +2. Such states weren't searched in full. A state's energy is its cell's less the perfect cell's, with its electrons exchanged at the valence band's top and no reservoir for its atoms. Its nearest atoms are in Å from its middle. An atom's moment is the spin in its share of the cell, which can be a neighbour's dangling bond's. A small v is a vacancy.", "notes_with_values_in_HSE06_unless_they_name_another_method": ["Some of these results are doubtful; see the notes after them."], "band_gap_eV": {"HSE06": 1.14, "r2SCAN": 0.77}, "binding_energies": {"at_fixed_charge": [{"reaction": "Te_Si(+2) + Zn_Si(-1) → Te_Si–Zn_Si(+1)", "binding_eV": {"HSE06": 1.77, "r2SCAN": 1.77, "r2SCAN_in_the_large_cell": 1.78}}, {"reaction": "Te_Si(+2) + Zn_Si(-2) → Te_Si–Zn_Si(0)", "binding_eV": {"HSE06": 2.36, "r2SCAN": 2.29, "r2SCAN_in_the_large_cell": 2.28}}], "by_fermi_level_in_HSE06": [{"fermi_level": "the valence band's top", "reaction": "Te_Si(+2) + Zn_Si(0) + e⁻ → Te_Si–Zn_Si(+1)", "binding_eV": {"HSE06": 1.45}}, {"fermi_level": "mid-gap", "reaction": "Te_Si(+2) + Zn_Si(-1) + e⁻ → Te_Si–Zn_Si(0)", "binding_eV": {"HSE06": 2.31}}, {"fermi_level": "the conduction band's bottom", "reaction": "Te_Si(0) + Zn_Si(-2) → Te_Si–Zn_Si(0) + 2 e⁻", "binding_eV": {"HSE06": 1.82}}], "between_neutral_defects_in_HSE06": {"binding_eV": {"HSE06": 3.17}, "with_their_carriers_in_the_crystal": []}, "further_apart_in_r2SCAN": {"charge": 0, "about": "Some pairings beyond nearest neighbours, on the nearest pair's kinds of site, each relaxed once at its spin, with no search. A negative energy means that it's bound more strongly.", "pairings": [{"sites_apart_Å": 3.85, "energy_above_the_nearest_pair_eV": {"r2SCAN": 1.0}}, {"sites_apart_Å": 4.52, "energy_above_the_nearest_pair_eV": {"r2SCAN": 1.19}}, {"sites_apart_Å": 5.45, "energy_above_the_nearest_pair_eV": {"r2SCAN": 1.36}}]}}, "stable_charges_in_HSE06": [1, 0], "charge_transition_levels": [{"transition": "(+1/0)", "above_valence_band_eV": {"HSE06": 0.03, "r2SCAN": -0.07, "r2SCAN_in_the_large_cell": -0.04}, "below_conduction_band_in_HSE06_eV": 1.12}], "parts_alone": {"Te_Si": {"stable_charges_in_HSE06": [2, 1, 0], "charge_transition_levels": [{"transition": "(+2/+1)", "above_valence_band_eV": {"HSE06": 0.74, "r2SCAN": 0.4, "r2SCAN_in_the_large_cell": 0.4}, "below_conduction_band_in_HSE06_eV": 0.41}, {"transition": "(+1/0)", "above_valence_band_eV": {"HSE06": 1.01, "r2SCAN": 0.68, "r2SCAN_in_the_large_cell": 0.66}, "below_conduction_band_in_HSE06_eV": 0.13}]}, "Zn_Si": {"stable_charges_in_HSE06": [0, -1, -2], "charge_transition_levels": [{"transition": "(0/-1)", "above_valence_band_eV": {"HSE06": 0.32, "r2SCAN": 0.18, "r2SCAN_in_the_large_cell": 0.2}, "below_conduction_band_in_HSE06_eV": 0.83}, {"transition": "(-1/-2)", "above_valence_band_eV": {"HSE06": 0.63, "r2SCAN": 0.45, "r2SCAN_in_the_large_cell": 0.46}, "below_conduction_band_in_HSE06_eV": 0.52}], "levels_at_or_just_beyond_an_edge_in_HSE06": [{"transition": "(+1/0)", "above_valence_band_eV": {"HSE06": 0.01, "r2SCAN": -0.06, "r2SCAN_in_the_large_cell": -0.04}, "below_conduction_band_in_HSE06_eV": 1.14}]}}, "states": [{"method": "HSE06, with r²SCAN's change to the finer mesh in its energy", "charge": 2, "stable_for_fermi_levels_eV": null, "net_spin_μB": 0, "structure": "One Te lies on a 4-fold site of Si, with 3 Si at 2.58 to 2.59 Å and 1 Zn at 2.68 Å. One Zn lies 0.33 Å from a 4-fold site of Si, with 3 Si at 2.31 to 2.43 Å and 1 Te at 2.68 Å. Those two atoms are 2.68 Å apart.", "energy_eV": {"HSE06": -9028.864}, "of_which_Kumagai_Oba_correction_eV": 0.445}, {"method": "HSE06, with r²SCAN's change to the finer mesh in its energy", "charge": 1, "stable_for_fermi_levels_eV": [0.0, 0.03], "net_spin_μB": 1, "structure": "One Zn lies 0.34 Å from a 4-fold site of Si, with 3 Si at 2.32 to 2.39 Å and 1 Te at 2.69 Å. One Te lies on a 4-fold site of Si, with 3 Si at 2.58 to 2.59 Å and 1 Zn at 2.69 Å. Those two atoms are 2.69 Å apart. Its largest moments, in μB, are 0.16 on Si, 0.16 on Si and 0.13 on Zn.", "energy_eV": {"HSE06": -9029.114}, "of_which_Kumagai_Oba_correction_eV": 0.147, "nearest_atoms": ["Zn -0.75 0.79 -0.79", "Te 0.75 -0.79 0.79", "Si 0.82 2.00 -2.00", "Si -2.07 -0.83 -1.97", "Si -2.07 1.97 0.83", "Si -0.72 -2.29 2.29", "Si 2.27 0.69 2.28", "Si 2.27 -2.28 -0.69"]}, {"method": "HSE06, with r²SCAN's change to the finer mesh in its energy", "charge": 0, "stable_for_fermi_levels_eV": [0.03, 1.14], "net_spin_μB": 0, "structure": "One Zn lies 0.35 Å from a 4-fold site of Si, with 3 Si at 2.33 to 2.34 Å and 1 Te at 2.68 Å. One Te lies on a 4-fold site of Si, with 3 Si at 2.58 Å and 1 Zn at 2.68 Å. Those two atoms are 2.68 Å apart.", "energy_eV": {"HSE06": -9029.086}, "of_which_Kumagai_Oba_correction_eV": 0, "nearest_atoms": ["Zn 0.77 -0.77 -0.77", "Te -0.77 0.77 0.77", "Si -0.83 -1.97 -1.97", "Si 1.97 -1.97 0.83", "Si 1.97 0.83 -1.97", "Si 0.69 2.28 2.28", "Si -2.27 2.28 -0.69", "Si -2.28 -0.69 2.28"]}], "search": {"charges_tried": [-2, -1, 0, 1, 2, 3, 4], "r2SCAN_relaxations_in_the_small_cell": 263, "r2SCAN_relaxations_in_the_main_cell": 9, "HSE06_relaxations": 3}, "host_crystal": {"lattice": "relaxed in r²SCAN", "primitive_cell_Å": ["0.0000 2.7221 -2.7221", "-2.7221 -2.7221 0.0000", "0.0000 2.7221 2.7221"], "atoms_Å": ["Si -2.0415 0.6805 -2.0416", "Si -0.6805 2.0416 2.0416"], "static_permittivity_in_r2SCAN_xx_yy_zz": [11.7, 11.7, 11.7], "supercells": {"small": {"atoms": 64, "nearest_image_Å": 10.9}, "main": {"atoms": 216, "nearest_image_Å": 16.3, "matrix": [[-3, -6, -3], [-3, 0, 3], [-3, 0, -3]], "k_point": [0.23, -0.23, -0.25]}, "large": {"atoms": 512, "nearest_image_Å": 21.8}}}, "notes_on_the_results": {"notes_with_values_in_HSE06_unless_they_name_another_method": ["Zn_Si(+1) has another spin within 0.1 eV, so its spin is undecided."]}, "run_times": ["search of many r²SCAN relaxations, four at a time, in the small cell, 11 runs (64 atoms): 195 to 953 s each on 16 vCPUs (AMD EPYC).", "r²SCAN relaxation, in the main cell, 13 runs: 70 to 503 s each on 8 vCPUs (AMD EPYC).", "HSE06 band edges, in the primitive cell (2 atoms): 7 s on 32 vCPUs (AMD EPYC).", "r²SCAN band edges, in the primitive cell, 2 runs (2 atoms): 6 to 14 s each on 32 vCPUs (AMD EPYC).", "HSE06 relaxation, in the main cell, 4 runs: 7 to 18 s each on one H100.", "r²SCAN single point, in the main cell on 2×2×2 k-points, 11 runs: 87 to 269 s each on 16 vCPUs (AMD EPYC).", "r²SCAN single point, in the main cell, 3 runs: 67 to 143 s each on 8 vCPUs (AMD EPYC).", "r²SCAN relaxation, in the large cell: 113 s on 32 vCPUs (AMD EPYC).", "r²SCAN relaxation, in the large cell, 2 runs: 9 to 18 s each on one H100."]}